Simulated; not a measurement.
{"formula": "K2Pu3O8(TeO3)2", "space_group": "P-1", "property": "orbital make-up of the electronic states", "method": {"name": "r²SCAN+U (U = 1 eV on Pu), with Löwdin's projections of the states", "program": "dft", "known_error": "We haven't tested it with a U on an f shell, and without a U another choice of orbitals often changes a share by 10 to 60% of itself, and typically moves a centre by 0.1 eV, or by 0.3 for an early metal's d and 0.7 for a metal's p."}, "notes": ["The DFT code projects the states on free atoms' orbitals, made orthogonal by Löwdin's method, and our own script averages over energy, so counts and shares are approximate.", "A shell's centre is the mean energy of the middle 80% of its filled states, over all its element's atoms, and its marks are the means around their 10% and 90% points. Its count includes its share of the bonds, so a formally empty shell has one too.", "What a shell has below the lowest energy that is counted, as in the 2s bands of N, O and F, is left out, so its count can be short.", "Energies are from the valence-band top, and states are counted down to −12 eV, or −17 for K 3p and Te 5s. A shell may have gaps between its marks, so its centre is a mean and needn't be a level. Weight in a distant band can pull a mark far out, and the centre too.", "The U lowers the filled states of the shell that it acts on and raises the empty ones, so these figures depend on its size.", "In reality the 5f states of Pu are much changed by spin–orbit coupling and by correlation, which are left out, so their figures are only a rough guide.", "The shares of the highest filled and the lowest empty state are means over any states that are degenerate with them. Those within 0.3 eV can differ, since a flatter band nearby can outweigh that state.", "The rest of the states lies in shells that aren't named, such as most elements' outer s, or in no orbital, as between the atoms. Most metals' empty p shells aren't projected on, so their neighbours' counts and shares take in part of that weight.", "The d shell of Pu is wide enough to take in part of the neighbours' states, so its weight in the filled states can be too high.", "These states are calculated without spin–orbit coupling, which would split Te 5p.", "The remaining notes are on the crystal's structure and ground state.", "With spin–orbit coupling a gap in r²SCAN+U is usually too narrow, so it needn't be nearer the real one than the gap without.", "r²SCAN+U can choose the wrong magnetic order, or give one to a crystal that really has none."], "caution": "The crystal's structure or ground state is in some doubt; see the notes after the results.", "values": {"filled_shells": {"K 3p": {"electrons_per_atom": 6.0, "centre_eV": -11.81, "lower_mark_eV": -11.9, "upper_mark_eV": -11.7}, "Pu 6d": {"electrons_per_atom": 1.6, "centre_eV": -3.77, "lower_mark_eV": -5.1, "upper_mark_eV": -2.2}, "Pu 5f": {"electrons_per_atom": 4.8, "centre_eV": -2.13, "lower_mark_eV": -3.4, "upper_mark_eV": -0.6}, "Te 5s": {"electrons_per_atom": 1.3, "centre_eV": -8.23, "lower_mark_eV": -9.7, "upper_mark_eV": -1.4}, "Te 5p": {"electrons_per_atom": 1.9, "centre_eV": -4.16, "lower_mark_eV": -5.4, "upper_mark_eV": -1.4}, "O 2p": {"electrons_per_atom": 4.6, "centre_eV": -2.72, "lower_mark_eV": -4.7, "upper_mark_eV": -0.8}}, "shares_within_0.3_eV_of_the_valence_band_top_percent": {"O 2p": 58, "Pu 5f": 36, "Te 5p": 1, "Pu 6d": 1, "Te 5s": 1, "the rest": 3}, "shares_within_0.3_eV_of_the_conduction_band_bottom_percent": {"Pu 5f": 88, "O 2p": 8, "Te 5p": 1, "Pu 6d": 1, "the rest": 2}, "shares_of_the_highest_filled_state_percent": {"O 2p": 59, "Pu 5f": 35, "Te 5s": 1, "Te 5p": 1, "the rest": 4}, "shares_of_the_lowest_empty_state_percent": {"Pu 5f": 91, "O 2p": 6, "Te 5p": 1, "the rest": 2}, "other_spins_edge_below_the_valence_band_top_eV": 0.31, "other_spins_edge_above_the_conduction_band_bottom_eV": 0.4, "top_and_bottom_have_opposite_spins": false}, "structure": {"cell": {"a": 6.973, "b": 6.752, "c": 8.081, "alpha": 102.43, "beta": 100.72, "gamma": 100.78}, "sites": [["K", "2i", 0.2895, 0.6041, 0.1687], ["Pu", "1a", 0, 0, 0], ["Pu", "2i", 0.3995, 0.8305, 0.771], ["Te", "2i", 0.1505, 0.3109, 0.4709], ["O", "2i", 0.038, 0.2219, 0.9123], ["O", "2i", 0.0379, 0.778, 0.7458], ["O", "2i", 0.1987, 0.5995, 0.4916], ["O", "2i", 0.3166, 0.9895, 0.0259], ["O", "2i", 0.3566, 0.2652, 0.3615], ["O", "2i", 0.3965, 0.0505, 0.6854], ["O", "2i", 0.3957, 0.6044, 0.8512]], "relaxed_in": "r²SCAN+U (U = 1 eV on Pu)", "starting_structure": "a guess, made by putting other elements into another crystal's structure, and relaxing or resizing it with learned potentials"}, "ground_state": {"method": "r²SCAN+U", "program": "dft", "energy_above_hull_meV_per_atom": 75, "magnetic_order": "ferromagnetic", "kind_of_order_is_decided_in_this_method": false}, "notes_on_the_results": {"notes": ["The highest energy at which K 3p holds most of the states is −11.63 eV, and the next band begins 1.80 eV above that.", "The remaining notes are on the crystal's structure and ground state.", "The ground state's moments on plutonium are the spins alone, without the orbital moments that spin–orbit coupling brings. The real moments on plutonium, and their order, may be quite different, or they may vanish.", "The magnetic order is undecided, since the lowest states are too close to rank with confidence.", "The electrons with a U may settle in several states, and this is the lowest that a search found in this cell."]}, "run_times": {"this_property": ["r²SCAN+U single point with density of states (21 atoms, 4×4×4 k-mesh, 648-point k-mesh for the density of states, spin-polarised): 4.8 min on 16 vCPUs (Intel Xeon)."]}}